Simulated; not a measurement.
{"formula": "Sr2MgNi16", "space_group": "R3m", "property": "relaxed structure and formation energy", "method": {"name": "r²SCAN", "program": "dft", "known_error": "On magnetic metals in our tests, it missed measured formation enthalpies by 0.08 eV per atom and volumes by 2% on average. Its competing phases and elements may have used any of our builds. Put on one zero, their energies agreed within 0.13 meV per atom in nine of ten, but about one magnetic run in fifty ended in another state."}, "notes": ["A learned potential took the relaxation's first steps, and DFT finished it. No distortion of lower symmetry was looked for, except any that an order of spins or orbitals brings, so the crystal may be unstable against one.", "The hull is built from a list of measured and predicted phases of these elements, in the same method. Most of those were relaxed by a learned potential and then loosely by DFT, which in a few left the potential's cell as it was.", "In our tests the cohesive energies of 22 transition metals missed by 0.4 eV per atom on average, and a compound carries its elements' errors in proportion.", "The states at the Fermi level are averaged over about 0.1 eV.", "A label such as Sr1 counts that element's sites, in the structure's order.", "Our list of phases has no other structure of this formula, so none was compared.", "r²SCAN can give a metal moments that are too large, or that the real one lacks, and can choose the wrong order."], "values": {"formation_energy_eV_per_atom": 0.002, "energy_above_hull_meV_per_atom": 41, "cohesive_energy_eV_per_atom": 4.2, "band_gap_eV": 0.0, "states_at_fermi_level_per_eV_per_atom": 0.98, "unenhanced_sommerfeld_coefficient_mJ_per_K2_per_mol_of_atoms": 2.31, "density_g_per_cm3": 7.61, "volume_Å3_per_atom": 13.07, "magnetic_order": "ferromagnetic", "kind_of_order_is_decided_in_this_method": true, "net_moment_μB_per_formula_unit": 8.64, "dimensions_of_bonding": 3, "is_polar": true, "nearest_neighbours_Å": {"Ni–Ni": 2.37, "Mg–Ni": 2.38, "Sr–Ni": 2.95}, "neighbours": {"Sr1": "19 Ni at 2.95 to 3.22 Å and 1 Sr at 3.69 Å", "Sr2": "18 Ni at 3.02 to 3.33 Å, 1 Mg at 3.07 Å and 1 Sr at 3.69 Å", "Mg": "13 Ni at 2.38 to 2.70 Å and 1 Sr at 3.07 Å", "Ni1": "1 Mg at 2.38 Å, 12 Ni (3 at 2.52, 3 at 2.54 and 6 at 2.72 Å) and 1 Sr at 2.95 Å", "Ni2": "9 Ni at 2.38 to 2.60 Å and 3 Sr (1 at 3.02, 1 at 3.12 and 1 at 3.21 Å) [distorted icosahedron]", "Ni3": "8 Ni at 2.45 to 2.60 Å, 1 Mg at 2.59 Å and 3 Sr (1 at 3.03, 1 at 3.14 and 1 at 3.19 Å) [distorted icosahedron]", "Ni4": "9 Ni at 2.37 to 2.52 Å, 1 Mg at 2.63 Å and 2 Sr at 3.22 and 3.33 Å [icosahedron]", "Ni5": "9 Ni at 2.37 to 2.72 Å, 1 Mg at 2.70 Å and 2 Sr at 3.02 and 3.03 Å [distorted icosahedron]"}, "lowest_mixture_of_other_formulas": [{"formula": "Ni", "share_of_atoms": 0.579}, {"formula": "Sr2Ni3", "space_group": "P-3m1", "share_of_atoms": 0.263, "formation_energy_eV_per_atom": -0.048, "structure_is_from": "OQMD"}, {"formula": "MgNi2", "space_group": "P6_3/mmc", "share_of_atoms": 0.158, "formation_energy_eV_per_atom": -0.167, "structure_is_from": "the Materials Project"}], "energy_above_that_mixture_meV_per_atom": 41}, "structure": {"cell": {"a": 8.435, "c": 12.096}, "sites": [["Sr", "3a", 0, 0, 0], ["Sr", "3a", 0, 0, 0.305], ["Mg", "3a", 0, 0, 0.559], ["Ni", "3a", 0, 0, 0.7557], ["Ni", "9b", 0.1621, 0.8379, 0.8323], ["Ni", "9b", 0.1688, 0.8312, 0.1448], ["Ni", "9b", 0.1699, 0.8301, 0.4884], ["Ni", "18c", 0.0446, 0.3783, 0.3224]], "relaxed_in": "r²SCAN", "before_relaxation": {"source": "a calculated one from the Alexandria database", "space_group": "R3m", "cell": {"a": 8.511, "c": 12.228}, "sites": [["Sr", "3a", 0, 0, 0], ["Sr", "3a", 0, 0, 0.306], ["Mg", "3a", 0, 0, 0.5604], ["Ni", "3a", 0, 0, 0.7578], ["Ni", "9b", 0.1625, 0.8375, 0.8322], ["Ni", "9b", 0.1686, 0.8314, 0.1445], ["Ni", "9b", 0.1699, 0.8301, 0.4885], ["Ni", "18c", 0.0435, 0.3767, 0.3222]]}}, "notes_on_the_results": {"notes": ["The formation energy is relative to fcc Sr (ferromagnetic in r²SCAN, unlike the real metal; the moments lower that metal by about 8 meV per Sr atom), hcp Mg and ferromagnetic fcc Ni.", "The relaxed crystal is itself among the listed phases, one from Alexandria."]}, "run_times": {"relaxation_and_ground_state": ["The learned potential PET-OMat, first guess at the structure, which DFT may not use (19 atoms): 7 s on 4 vCPUs (AMD EPYC).", "r²SCAN single point, 3 runs (19 atoms): from 38 s (175 k-points, light settings) to 3.0 min (400 k-points, spin-polarised) on 4 vCPUs (Intel Xeon), summing to 4.7 min.", "r²SCAN single point, 31 runs (spin-polarised): from 22 s (19 atoms, 175 k-points, light settings) to 4.2 min (38 atoms, 200 k-points) on 16 vCPUs (Intel Xeon), summing to 34 min.", "r²SCAN relaxation (19 atoms, 175 k-points, spin-polarised, 4 steps): 2.4 min on 4 vCPUs (Intel Xeon 6975P-C).", "r²SCAN relaxation, 2 runs (38 atoms, 108 k-points, spin-polarised, 5 steps): 2.6 to 3.0 min each on 16 vCPUs (Intel Xeon).", "r²SCAN single point with band energies (19 atoms, 400 k-points, bands at 110 k-points, spin-polarised): 9.1 min on 4 vCPUs (Intel Xeon Platinum 8375C).", "Together these used 12 vCPU-hours."]}}